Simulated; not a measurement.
{"series": "ZnO with 20 X on cation sites, in a cell of 48 formula units, stress-free", "what_changes": "the element X", "about": "These values are gathered from the members' own records, and the series may have further members that aren't given here. A pair of members is compared in the methods that have both. The methods disagree on it if two put it in opposite orders, each by more than any stated margin, and it's otherwise too close to tell if one is within that margin. Signs are counted likewise. A percentage is null where the mean size is within the margin. Agreement between methods doesn't show that they're right.", "quantities": [{"quantity": "the rock salt phase's energy over the wurtzite phase's, in meV per formula unit", "methods_and_checks": ["DFT, from structures that the learned potential PET-MAD proposed. Each semilocal functional has its own relaxations, and any other method is a single point on those of r²SCAN+rVV10. Rock salt's cations are always quasi-random. The nearest checks against measurements follow, for r²SCAN+rVV10. The dopant's share past which rock salt is lower than wurtzite, against where it first appears in films: 33% off on 4 values (mark 25%). This missed our marks. It's 49% against 35 to 40% in AlScN, 37% against 58% in ZnMgO, and 19% against 30% in AlCrN."], "members": [{"member": "Mg", "r²SCAN+rVV10": -19.3, "r²SCAN": 28.9, "PBEsol": 34.4, "LDA": 8.6, "HSE06": 78.7}, {"member": "Be", "note": "No value, as the rock salt phase distorted past our own limit of 0.40 Å rms."}, {"member": "Ca", "r²SCAN+rVV10": -43.5, "r²SCAN": 2.1, "PBEsol": 13.2, "LDA": -15.6, "HSE06": 54.8}, {"member": "Sr", "note": "No value, as the wurtzite phase stayed polar, but distorted past our own limit of 0.40 Å rms."}, {"member": "Cd", "r²SCAN+rVV10": 59.0, "r²SCAN": 115.2, "PBEsol": 134.8, "LDA": 122.1, "HSE06": 190.0}], "agreement": {"margin": 2.0, "all methods": {"on_each_member's_sign": {"agree": 1, "disagree": 2}, "on_each_pair's_order": {"agree": 3, "disagree": 0}}, "r²SCAN against r²SCAN+rVV10": {"on_each_member's_sign": {"agree": 1, "disagree": 2}, "on_each_pair's_order": {"agree": 3, "disagree": 0}, "mean_difference": 50.0, "mean_absolute_difference_as_percent_of_the_mean_size": 123.2, "mean_absolute_difference_in_changes_between_members_as_percent_of_their_mean_size": 10.3}, "PBEsol against r²SCAN+rVV10": {"on_each_member's_sign": {"agree": 1, "disagree": 2}, "on_each_pair's_order": {"agree": 3, "disagree": 0}, "mean_difference": 62.1, "mean_absolute_difference_as_percent_of_the_mean_size": 152.9, "mean_absolute_difference_in_changes_between_members_as_percent_of_their_mean_size": 21.6}, "LDA against r²SCAN+rVV10": {"on_each_member's_sign": {"agree": 2, "disagree": 1}, "on_each_pair's_order": {"agree": 3, "disagree": 0}, "mean_difference": 39.6, "mean_absolute_difference_as_percent_of_the_mean_size": 97.6, "mean_absolute_difference_in_changes_between_members_as_percent_of_their_mean_size": 34.3}, "HSE06 against r²SCAN+rVV10": {"on_each_member's_sign": {"agree": 1, "disagree": 2}, "on_each_pair's_order": {"agree": 3, "disagree": 0}, "mean_difference": 109.0, "mean_absolute_difference_as_percent_of_the_mean_size": 268.7, "mean_absolute_difference_in_changes_between_members_as_percent_of_their_mean_size": 32.2}}}, {"quantity": "the wurtzite phase's gap, in eV", "methods_and_checks": ["DFT, from structures that the learned potential PET-MAD proposed. Each semilocal functional has its own relaxations, and any other method is a single point on those of r²SCAN+rVV10. The gap counts a defect's level. The nearest checks against measurements follow. The HSE06 gap, against AlScN, AlBN, AlYN and ZnMgO films: 12% off on 13 values (mark 10%); the changes are 39% off; 7 of 8 go the right way. This missed our marks."], "members": [{"member": "Mg", "r²SCAN+rVV10": 2.22, "r²SCAN": 2.25, "PBEsol": 1.65, "LDA": 1.77, "HSE06": 3.51}, {"member": "Be", "r²SCAN+rVV10": 2.67, "r²SCAN": 2.69, "PBEsol": 2.1, "LDA": 2.26, "HSE06": 4.01}, {"member": "Ca", "r²SCAN+rVV10": 2.23, "r²SCAN": 2.27, "PBEsol": 1.79, "LDA": 1.87, "HSE06": 3.44}, {"member": "Sr", "note": "No value, as the wurtzite phase stayed polar, but distorted past our own limit of 0.40 Å rms."}, {"member": "Cd", "r²SCAN+rVV10": 0.54, "r²SCAN": 0.59, "PBEsol": 0.11, "LDA": 0.13, "HSE06": 1.71}], "agreement": {"margin": 0.03, "all methods": {"on_each_member's_sign": {"agree": 4, "disagree": 0}, "on_each_pair's_order": {"agree": 5, "disagree": 1}}, "r²SCAN against r²SCAN+rVV10": {"on_each_member's_sign": {"agree": 4, "disagree": 0}, "on_each_pair's_order": {"agree": 5, "disagree": 0, "too_close_to_tell": 1}, "mean_difference": 0.035, "mean_absolute_difference_as_percent_of_the_mean_size": 1.8, "mean_absolute_difference_in_changes_between_members_as_percent_of_their_mean_size": 1.6}, "PBEsol against r²SCAN+rVV10": {"on_each_member's_sign": {"agree": 4, "disagree": 0}, "on_each_pair's_order": {"agree": 5, "disagree": 0, "too_close_to_tell": 1}, "mean_difference": -0.503, "mean_absolute_difference_as_percent_of_the_mean_size": 26.2, "mean_absolute_difference_in_changes_between_members_as_percent_of_their_mean_size": 8.6}, "LDA against r²SCAN+rVV10": {"on_each_member's_sign": {"agree": 4, "disagree": 0}, "on_each_pair's_order": {"agree": 5, "disagree": 0, "too_close_to_tell": 1}, "mean_difference": -0.408, "mean_absolute_difference_as_percent_of_the_mean_size": 21.3, "mean_absolute_difference_in_changes_between_members_as_percent_of_their_mean_size": 4.2}, "HSE06 against r²SCAN+rVV10": {"on_each_member's_sign": {"agree": 4, "disagree": 0}, "on_each_pair's_order": {"agree": 5, "disagree": 0, "too_close_to_tell": 1}, "mean_difference": 1.25, "mean_absolute_difference_as_percent_of_the_mean_size": 65.4, "mean_absolute_difference_in_changes_between_members_as_percent_of_their_mean_size": 9.2}}}, {"quantity": "the barrier to uniform reversal by the layered hexagonal structure, in meV per formula unit", "methods_and_checks": ["DFT, from structures that the learned potential PET-MAD proposed. Each semilocal functional has its own relaxations, and any other method is a single point on those of r²SCAN+rVV10. A barrier is its top over the starting state, so it leaves out the larger climb from any lower structure on the way. Barriers have no measured values. The nearest checks against measurements follow, for r²SCAN+rVV10. The steepest slope of a uniform reversal's energy against its polarisation, in stress-free cells, against alloy films' coercive fields: 4.0 times as large on 9 values (mark 50%). This missed our marks. In clamped AlScN it's 6 times. Films switch by nuclei and moving walls. That slope's relative changes, against those of coercive fields: the changes are 39% off; 12 of 14 go the right way. This met our marks."], "members": [{"member": "Mg", "r²SCAN+rVV10": 40.1, "r²SCAN": 47.7, "PBEsol": 46.2, "LDA": 42.7, "HSE06": 56.6}, {"member": "Be", "r²SCAN+rVV10": 223.4, "r²SCAN": 215.7, "PBEsol": 221.5, "LDA": 240.3, "HSE06": 211.6}, {"member": "Ca", "r²SCAN+rVV10": 26.8, "r²SCAN": 33.3, "PBEsol": 32.8, "LDA": 27.9, "HSE06": 40.2}, {"member": "Sr", "note": "No value, as the wurtzite phase stayed polar, but distorted past our own limit of 0.40 Å rms."}, {"member": "Cd", "r²SCAN+rVV10": 73.1, "r²SCAN": 85.0, "PBEsol": 88.6, "LDA": 88.7, "HSE06": 103.8}], "agreement": {"margin": 2.0, "all methods": {"on_each_member's_sign": {"agree": 4, "disagree": 0}, "on_each_pair's_order": {"agree": 6, "disagree": 0}}, "r²SCAN against r²SCAN+rVV10": {"on_each_member's_sign": {"agree": 4, "disagree": 0}, "on_each_pair's_order": {"agree": 6, "disagree": 0}, "mean_difference": 4.57, "mean_absolute_difference_as_percent_of_the_mean_size": 9.3, "mean_absolute_difference_in_changes_between_members_as_percent_of_their_mean_size": 9.6}, "PBEsol against r²SCAN+rVV10": {"on_each_member's_sign": {"agree": 4, "disagree": 0}, "on_each_pair's_order": {"agree": 6, "disagree": 0}, "mean_difference": 6.42, "mean_absolute_difference_as_percent_of_the_mean_size": 8.1, "mean_absolute_difference_in_changes_between_members_as_percent_of_their_mean_size": 8.4}, "LDA against r²SCAN+rVV10": {"on_each_member's_sign": {"agree": 4, "disagree": 0}, "on_each_pair's_order": {"agree": 6, "disagree": 0}, "mean_difference": 9.05, "mean_absolute_difference_as_percent_of_the_mean_size": 10.0, "mean_absolute_difference_in_changes_between_members_as_percent_of_their_mean_size": 9.7}, "HSE06 against r²SCAN+rVV10": {"on_each_member's_sign": {"agree": 4, "disagree": 0}, "on_each_pair's_order": {"agree": 6, "disagree": 0}, "mean_difference": 12.2, "mean_absolute_difference_as_percent_of_the_mean_size": 19.9, "mean_absolute_difference_in_changes_between_members_as_percent_of_their_mean_size": 21.0}}}, {"quantity": "the barrier on the lowest free path found, in meV per formula unit", "methods_and_checks": ["DFT, from structures that the learned potential PET-MAD proposed. Each semilocal functional has its own relaxations, and any other method is a single point on those of r²SCAN+rVV10. A barrier is its top over the starting state, so it leaves out the larger climb from any lower structure on the way. On a free path the rows of atoms needn't reverse in step, so its barrier depends on the cell's size. The main method is r²SCAN+rVV10. The other methods have only the saddle that is highest in the main one. Barriers have no measured values. The nearest checks against measurements follow, for r²SCAN+rVV10. The steepest slope of a uniform reversal's energy against its polarisation, in stress-free cells, against alloy films' coercive fields: 4.0 times as large on 9 values (mark 50%). This missed our marks. In clamped AlScN it's 6 times. Films switch by nuclei and moving walls. That slope's relative changes, against those of coercive fields: the changes are 39% off; 12 of 14 go the right way. This met our marks."], "members": [{"member": "Mg", "note": "Its rows are in step at its top.", "r²SCAN+rVV10": 40.1, "r²SCAN": 47.6, "PBEsol": 46.1, "LDA": 42.6, "HSE06": 56.6}, {"member": "Be", "note": "Its own record lists a doubt. On the free path HSE06 has only a point at the r²SCAN+rVV10 top, and is much lower there. Its own top may lie elsewhere on that path and be higher.", "r²SCAN+rVV10": 53.4, "r²SCAN": 44.7, "PBEsol": 48.4, "LDA": 58.6, "HSE06": 33.2}, {"member": "Ca", "r²SCAN+rVV10": 15.9, "r²SCAN": 19.3, "PBEsol": 20.9, "LDA": 18.7, "HSE06": 24.5}, {"member": "Sr", "note": "No value, as the wurtzite phase stayed polar, but distorted past our own limit of 0.40 Å rms."}, {"member": "Cd", "r²SCAN+rVV10": 53.2, "r²SCAN": 49.6, "PBEsol": 47.7, "LDA": 53.5, "HSE06": 47.3}], "agreement": {"margin": 2.0, "all methods": {"on_each_member's_sign": {"agree": 4, "disagree": 0}, "on_each_pair's_order": {"agree": 3, "disagree": 3}}, "r²SCAN against r²SCAN+rVV10": {"on_each_member's_sign": {"agree": 4, "disagree": 0}, "on_each_pair's_order": {"agree": 3, "disagree": 1, "too_close_to_tell": 2}, "mean_difference": -0.35, "mean_absolute_difference_as_percent_of_the_mean_size": 14.3, "mean_absolute_difference_in_changes_between_members_as_percent_of_their_mean_size": 44.3}, "PBEsol against r²SCAN+rVV10": {"on_each_member's_sign": {"agree": 4, "disagree": 0}, "on_each_pair's_order": {"agree": 4, "disagree": 0, "too_close_to_tell": 2}, "mean_difference": 0.125, "mean_absolute_difference_as_percent_of_the_mean_size": 13.2, "mean_absolute_difference_in_changes_between_members_as_percent_of_their_mean_size": 35.4}, "LDA against r²SCAN+rVV10": {"on_each_member's_sign": {"agree": 4, "disagree": 0}, "on_each_pair's_order": {"agree": 5, "disagree": 0, "too_close_to_tell": 1}, "mean_difference": 2.7, "mean_absolute_difference_as_percent_of_the_mean_size": 6.6, "mean_absolute_difference_in_changes_between_members_as_percent_of_their_mean_size": 11.9}, "HSE06 against r²SCAN+rVV10": {"on_each_member's_sign": {"agree": 4, "disagree": 0}, "on_each_pair's_order": {"agree": 3, "disagree": 2, "too_close_to_tell": 1}, "mean_difference": -0.25, "mean_absolute_difference_as_percent_of_the_mean_size": 31.5, "mean_absolute_difference_in_changes_between_members_as_percent_of_their_mean_size": 99.2}}}, {"quantity": "the polarisation that reverses by the layered hexagonal structure, in μC/cm²", "methods_and_checks": ["DFT, from structures that the learned potential PET-MAD proposed. Each semilocal functional has its own relaxations, and any other method is a single point on those of r²SCAN+rVV10. The nearest checks against measurements follow, for r²SCAN+rVV10. The polarisation, against the remanent one of AlScN, AlBN, AlYN, AlGdN, GaScN and ZnMgO films: 7% off on 15 values (mark 10%); the changes are 37% off; 6 of 6 go the right way. This met our marks."], "members": [{"member": "Mg", "r²SCAN+rVV10": 81.5, "r²SCAN": 81.3, "PBEsol": 81.6, "LDA": 83.8}, {"member": "Be", "r²SCAN+rVV10": 99.7, "r²SCAN": 99.0, "PBEsol": 99.8, "LDA": 102.5}, {"member": "Ca", "r²SCAN+rVV10": 53.1, "r²SCAN": 55.9, "PBEsol": 59.9, "LDA": 57.4}, {"member": "Sr", "note": "No value, as the wurtzite phase stayed polar, but distorted past our own limit of 0.40 Å rms."}, {"member": "Cd", "r²SCAN+rVV10": 75.9, "r²SCAN": 75.6}], "agreement": {"margin": 0.3, "all methods": {"on_each_member's_sign": {"agree": 4, "disagree": 0}, "on_each_pair's_order": {"agree": 6, "disagree": 0}}, "r²SCAN against r²SCAN+rVV10": {"on_each_member's_sign": {"agree": 4, "disagree": 0}, "on_each_pair's_order": {"agree": 6, "disagree": 0}, "mean_difference": 0.4, "mean_absolute_difference_as_percent_of_the_mean_size": 1.3, "mean_absolute_difference_in_changes_between_members_as_percent_of_their_mean_size": 7.3}, "PBEsol against r²SCAN+rVV10": {"on_each_member's_sign": {"agree": 3, "disagree": 0}, "on_each_pair's_order": {"agree": 3, "disagree": 0}, "mean_difference": 2.33, "mean_absolute_difference_as_percent_of_the_mean_size": 3.0, "mean_absolute_difference_in_changes_between_members_as_percent_of_their_mean_size": 14.4}, "LDA against r²SCAN+rVV10": {"on_each_member's_sign": {"agree": 3, "disagree": 0}, "on_each_pair's_order": {"agree": 3, "disagree": 0}, "mean_difference": 3.13, "mean_absolute_difference_as_percent_of_the_mean_size": 4.0, "mean_absolute_difference_in_changes_between_members_as_percent_of_their_mean_size": 4.3}}}]}